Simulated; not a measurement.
{"formula": "Co4PdGa5", "space_group": "P4/mmm", "property": "plasma frequency and Fermi velocity", "method": {"name": "r²SCAN", "program": "The DFT code and BoltzTraP2 26.3.1", "known_error": "In our tests on 28 metals, its plasma frequencies missed the measured ones by 13% in the median and were mostly too high, most of all in the magnets Fe and FeSn, at 1.7 and 2.6 times the measured."}, "notes": ["BoltzTraP2 interpolated the bands from 4063 irreducible k-points. The sums over the Fermi surface are at 300 K, without spin–orbit coupling. The plasma frequency is Drude's, unscreened. All electrons are taken to have one mean free path λ, which isn't calculated. Correlations that make electrons heavier are left out.", "These are the figures of the magnetic order that is given, and can change much with that order.", "The remaining notes are on the crystal's structure and ground state.", "r²SCAN puts the magnetic metals Cr, Fe and Co too low in energy beside many of their compounds, so one that has been made can seem unstable, most of all where that element is among its competing phases.", "r²SCAN can give a metal moments that are too large, or that the real one lacks, and can choose the wrong order."], "structure": {"cell": {"a": 2.907, "c": 14.487}, "sites": [["Co", "2g", 0, 0, 0.2102], ["Co", "2g", 0, 0, 0.4041], ["Pd", "1a", 0, 0, 0], ["Ga", "1d", 0.5, 0.5, 0.5], ["Ga", "2h", 0.5, 0.5, 0.1162], ["Ga", "2h", 0.5, 0.5, 0.3074]], "relaxed_in": "r²SCAN", "starting_structure": "a calculated one from the Alexandria database"}, "values": {"plasma_frequency_eV": 4.46, "rms_fermi_velocity_1e5_m_per_s": 5.31, "resistivity_times_mean_free_path_1e-16_ohm_m2": 13.9, "lowest_plasma_frequency_eV": 2.38, "highest_plasma_frequency_eV": 5.19, "resistivity_times_mean_free_path_along_best_axis_1e-16_ohm_m2": 10.1, "resistivity_times_mean_free_path_along_worst_axis_1e-16_ohm_m2": 57.5}, "ground_state": {"method": "r²SCAN", "program": "dft", "energy_above_hull_meV_per_atom": 28, "magnetic_order": "antiferromagnetic"}, "notes_on_the_results": {"notes": ["The plasma frequency is 5.19 eV in the ab plane and 2.38 along c, with a root mean square of 4.46. On their own k-mesh, these sums have 0.33 states per eV and atom at the Fermi level.", "The resistivity times λ is 10.1 × 10⁻¹⁶ Ω m² in the ab plane and 57.5 along c, with a harmonic mean of 13.9."]}, "run_times": {"this_property": ["r²SCAN single point with band energies, 26 runs (20 atoms, 392 k-points, spin-polarised): from 13 s (bands at 49 k-points) to 2.6 min (bands at 320 k-points) on 16 vCPUs, summing to 34 min.", "BoltzTraP2, band interpolation and Boltzmann transport, 5 runs (20 atoms, 34 bands): from 7 s (49 irreducible k-points) to 38 s (1,575 irreducible k-points) on 4 vCPUs (AMD EPYC), summing to 80 s.", "BoltzTraP2, band interpolation and Boltzmann transport (20 atoms, 34 bands, 4,063 irreducible k-points): 1.8 min on 32 vCPUs (AMD EPYC).", "Together these used 10 vCPU-hours."]}}